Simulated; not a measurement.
{"material": "amorphous SiO₂/largely crystalline HfO₂ with an oxide layer of 75% Mo and 25% Dy", "family": "dipole layers between amorphous silica and largely crystalline hafnia", "design": {"dopant": "Mo", "codopant": "Dy", "share": 25}, "added_cations_1e14_per_cm2": {"Dy": 1.81, "Mo": 5.44}, "method": "Learned potentials made this structure. NEP89 quenched the two films, and PET-MAD relaxed them, and then, with every mass set to 25 u, melted the middle of the stack at 5000 K, held it at 3200 K for 4.5 ps, cooled it to 1400 K in 9 ps and then to 100 K, and relaxed it. r²SCAN in our DFT code at 500 eV (PAW, Γ point, dipole correction) then relaxed it for up to 12 steps, towards 0.12 eV/Å. Atoms tagged 0 stayed where the potentials put them, and those tagged 2 moved as one body. The undoped stacks' and crystalline oxides' values were calculated beforehand in our DFT code, with the same PAW files. A threshold shift is the vacuum step of a blank, which is the same stack with a layer of HfO₂, less this stack's. The learned potential is poor for open 4f shells, so it melted Y in place of Dy, and only the DFT relaxation tells the two apart. There Dy is trivalent, with its 4f electrons held in the core, so their levels are left out of the gap.", "check_against_measurements": "This method missed its check: for six elements, differences between mean shifts were 0.32 V off, where 0.25 was allowed and predicting no change gives 0.44. That supports a large change's direction, and not its size. The other quantities are unchecked. Measured with Dy alone, in other stacks: about −0.25 V from a 1 nm cap, of which an unknown share reached the interface (Van Elshocht et al., Journal of Vacuum Science and Technology B 27, 209, 2009). No measured shift was compared for Mo.", "limits": "There is no silicon channel, gate metal or fixed charge, and the layer was put at the interface by hand. The potentials have no explicit long-range electrostatics. PET-MAD's energies favour large dipoles more than r²SCAN's do, so it probably exaggerates differences between layers. The slab's free faces can set its gap. The melt's height is fixed by an assumed volume for each oxide, which the added thickness mostly repeats.", "note": "This is one small glass. Its step scatters from glass to glass by 0.6 to 1.2 V, depending on the layer, so only the mean of many is a prediction. A state's shares are as our DFT code divides it among the atoms, and another division would give other shares.", "caution": "Some of these results are doubtful; see the notes after them.", "zero_of_the_shifts": "The blank only adds HfO₂ to HfO₂, which should shift nothing, yet its vacuum step lies 0.26 ± 0.05 V from that of the stack with no layer, for an unknown cause. So the zero of these shifts is unsure by about that much, and those from the blank were mostly more negative than the measured ones. This layer's mean shift is negative from the blank and positive from the stack with no layer, so the calculation doesn't show which way it moves a threshold.", "threshold_shift_of_all_cells_V": {"mean": -0.153, "standard_error": 0.077, "cells": 123, "mean_from_the_stack_with_no_layer": 0.105}, "r2SCAN": {"vacuum_step_hafnia_less_silica_eV": -1.117, "slab_gap_eV": 2.436, "highest_filled_state_shares": {"O": 0.96, "Si": 0.0, "Hf": 0.04, "Dy": 0.0, "Mo": 0.0}, "lowest_empty_state_shares": {"O": 0.39, "Si": 0.0, "Hf": 0.03, "Dy": 0.0, "Mo": 0.57}, "threshold_shift_V": -0.408, "largest_force_left_eV_per_angstrom": 0.361, "dopants": {"Dy": {"effective_coordination_number": 5.29, "oxygen_bond_angstrom": 2.256, "share_of_its_oxygens_on_Si": 0.6, "share_of_its_oxygens_on_Hf": 0.3}, "Mo": {"effective_coordination_number": 3.96, "oxygen_bond_angstrom": 1.786, "share_of_its_oxygens_on_Si": 0.08, "share_of_its_oxygens_on_Hf": 0.64}}, "Si_O_Si_bridges": 43, "oxygens_on_one_Si": 10, "O_O_bonds": 0}, "structure_from_the_learned_potentials": {"cell_angstrom": [10.5, 10.5, 30.0], "elements": "O Si Si O O O Si O O O O Si O Si Si O Si Si O O O Si Si O O O O O O O O O Si O O O Si Si O O O Si O O O O Si O Si O Si O O O O Si O O Si Si O O Si Si O O Si O Si O O O Hf O O Hf O O Hf O O O Hf Hf Hf O O Hf O O Hf O O Hf O O O Hf O O O O O O Hf Hf O O O O O O O O O O O Hf Hf O O O O O O Hf Hf O O Hf O O Hf Hf Hf O O O O Hf O Hf Hf Hf O O O O O O O O O Dy Mo Mo O O O O O Mo O O Dy O Mo O Mo O O O Mo", "tags": "11011110011110101111101110110111100101000000001100000110011111001001000012212211222112212211122211111112211121121222122111212212221122222111122111111111111111111111111111111", "positions_angstrom": [[1.283, 2.459, 9.478], [1.793, 8.037, 9.108], [0.545, 3.571, 8.609], [1.287, 6.9, 13.223], [0.137, 4.775, 9.676], [6.806, 6.052, 11.647], [5.222, 2.092, 11.654], [4.433, 6.752, 5.022], [5.133, 9.379, 5.518], [8.659, 9.162, 10.32], [4.851, 5.5, 9.247], [10.169, 6.223, 10.158], [7.463, 0.487, 14.912], [8.955, 9.348, 6.658], [4.007, 9.027, 10.806], [5.259, 4.156, 5.078], [10.194, 6.398, 13.282], [6.412, 0.217, 13.675], [9.147, 7.467, 13.874], [5.081, 1.512, 10.114], [5.661, 3.627, 11.76], [8.358, 6.497, 7.912], [2.799, 0.715, 12.536], [8.298, 3.876, 12.031], [1.564, 0.766, 11.506], [4.256, 7.725, 7.459], [8.762, 6.549, 9.451], [9.737, 6.359, 11.708], [6.817, 6.023, 7.836], [4.675, 10.33, 18.97], [6.827, 9.182, 13.277], [3.95, 7.512, 11.502], [5.822, 0.338, 9.259], [9.848, 2.943, 7.634], [9.446, 10.3, 7.872], [3.74, 9.974, 12.05], [4.066, 5.213, 5.456], [0.563, 1.799, 10.804], [5.896, 3.523, 7.488], [5.955, 1.586, 5.563], [10.474, 4.151, 5.345], [6.244, 3.152, 5.942], [1.408, 8.662, 7.695], [2.59, 8.597, 5.455], [10.284, 9.016, 5.733], [8.441, 7.936, 7.232], [6.97, 4.5, 11.339], [0.234, 2.993, 11.84], [6.064, 0.06, 6.176], [7.864, 3.404, 5.756], [1.165, 8.214, 6.162], [2.559, 4.74, 5.008], [1.379, 4.453, 7.511], [7.386, 0.642, 9.276], [9.777, 1.039, 10.231], [1.242, 4.994, 5.96], [0.971, 6.608, 5.991], [2.521, 6.596, 9.025], [9.604, 3.488, 12.903], [8.86, 10.469, 9.431], [5.388, 9.405, 10.034], [7.09, 4.185, 9.722], [9.262, 3.897, 6.42], [3.867, 6.323, 8.249], [2.75, 9.112, 9.808], [5.434, 0.229, 7.676], [4.122, 8.143, 5.861], [0.546, 7.569, 9.992], [6.134, 4.733, 8.549], [9.126, 5.378, 7.062], [7.634, 10.082, 6.019], [3.843, 5.244, 7.055], [0.21, 2.25, 19.717], [5.576, 7.638, 23.175], [5.574, 10.361, 22.982], [8.291, 2.237, 15.662], [9.075, 7.638, 23.174], [7.327, 5.152, 24.936], [10.084, 4.828, 17.553], [6.944, 0.915, 21.022], [9.078, 10.361, 22.982], [0.324, 2.711, 24.986], [9.075, 3.859, 24.563], [6.994, 2.092, 19.274], [3.497, 10.042, 15.352], [3.824, 5.152, 24.937], [9.073, 2.387, 23.174], [7.412, 6.874, 19.397], [3.824, 7.96, 24.989], [7.325, 2.71, 24.992], [5.439, 10.114, 20.969], [5.286, 9.305, 16.399], [8.311, 5.653, 16.759], [9.076, 9.108, 24.565], [0.326, 7.96, 24.988], [0.326, 10.403, 24.939], [3.64, 9.1, 21.371], [1.741, 4.84, 20.705], [5.054, 2.57, 18.825], [0.66, 6.542, 21.38], [7.441, 6.184, 21.333], [8.765, 8.517, 19.625], [8.841, 2.815, 19.64], [0.324, 5.153, 24.937], [2.076, 3.858, 24.563], [2.283, 7.707, 20.887], [3.718, 6.339, 21.361], [6.486, 6.613, 14.797], [7.325, 10.401, 24.939], [1.745, 9.141, 19.632], [6.934, 7.914, 17.614], [9.077, 5.112, 22.979], [3.452, 3.894, 20.497], [2.076, 10.361, 22.982], [5.576, 5.112, 22.981], [5.576, 2.387, 23.176], [2.281, 0.351, 14.016], [5.576, 3.859, 24.564], [7.325, 6.523, 23.463], [10.13, 4.85, 13.728], [5.79, 5.763, 19.245], [10.124, 0.506, 18.71], [2.076, 2.386, 23.174], [3.906, 7.752, 18.183], [3.825, 2.711, 24.99], [3.825, 1.272, 23.465], [5.161, 4.845, 20.816], [7.326, 7.96, 24.991], [2.074, 5.112, 22.98], [2.076, 9.108, 24.564], [6.819, 3.627, 20.772], [8.998, 5.492, 19.292], [0.324, 6.522, 23.462], [5.576, 9.108, 24.565], [0.324, 1.272, 23.464], [2.075, 7.638, 23.172], [3.825, 10.402, 24.94], [4.0, 1.129, 21.337], [2.056, 6.44, 19.258], [2.341, 0.182, 20.797], [7.174, 3.713, 14.832], [7.324, 1.272, 23.465], [3.825, 6.523, 23.463], [8.681, 4.458, 21.007], [0.151, 3.712, 21.262], [9.379, 2.35, 13.978], [7.297, 2.528, 17.361], [2.233, 8.738, 16.535], [9.844, 3.155, 16.684], [9.069, 9.472, 16.587], [1.112, 6.063, 16.768], [2.975, 3.657, 17.329], [2.172, 1.576, 19.187], [7.848, 7.875, 11.794], [1.629, 7.52, 17.707], [8.951, 9.738, 18.343], [3.753, 2.014, 12.357], [0.874, 4.045, 18.929], [5.42, 4.936, 16.72], [6.385, 1.196, 12.388], [0.052, 8.067, 18.009], [6.798, 5.196, 15.801], [6.093, 8.463, 19.939], [7.407, 0.118, 18.481], [7.552, 8.508, 15.331], [3.488, 1.045, 16.71], [5.267, 8.802, 18.138], [3.745, 5.484, 13.5], [3.141, 6.985, 13.111], [0.593, 1.08, 21.288], [4.946, 0.292, 14.313], [3.648, 8.089, 14.351], [3.492, 2.241, 18.039]]}, "structure_after_r2SCAN": {"cell_angstrom": [10.5, 10.5, 30.0], "elements": "O Si Si O O O Si O O O O Si O Si Si O Si Si O O O Si Si O O O O O O O O O Si O O O Si Si O O O Si O O O O Si O Si O Si O O O O Si O O Si Si O O Si Si O O Si O Si O O O Hf O O Hf O O Hf O O O Hf Hf Hf O O Hf O O Hf O O Hf O O O Hf O O O O O O Hf Hf O O O O O O O O O O O Hf Hf O O O O O O Hf Hf O O Hf O O Hf Hf Hf O O O O Hf O Hf Hf Hf O O O O O O O O O Dy Mo Mo O O O O O Mo O O Dy O Mo O Mo O O O Mo", "tags": "11011110011110101111101110110111100101000000001100000110011111001001000012212211222112212211122211111112211121121222122111212212221122222111122111111111111111111111111111111", "positions_angstrom": [[1.276, 2.456, 9.499], [1.79, 8.045, 9.111], [0.545, 3.571, 8.609], [1.311, 6.832, 13.21], [0.141, 4.775, 9.657], [6.769, 6.017, 11.633], [5.216, 2.028, 11.704], [4.433, 6.752, 5.022], [5.133, 9.379, 5.518], [8.654, 9.136, 10.285], [4.85, 5.498, 9.244], [10.178, 6.214, 10.141], [7.635, 0.241, 14.789], [8.955, 9.348, 6.658], [3.984, 9.028, 10.816], [5.259, 4.156, 5.078], [10.211, 6.36, 13.263], [6.458, 0.057, 13.656], [9.19, 7.472, 13.807], [5.057, 1.476, 10.154], [5.654, 3.564, 11.78], [8.358, 6.497, 7.912], [2.806, 0.671, 12.664], [8.239, 3.849, 12.09], [1.543, 0.825, 11.664], [4.256, 7.725, 7.459], [8.76, 6.54, 9.455], [9.756, 6.29, 11.691], [6.817, 6.023, 7.836], [4.889, 9.66, 19.105], [6.768, 9.017, 13.2], [3.934, 7.496, 11.468], [5.812, 0.33, 9.267], [9.848, 2.943, 7.634], [9.446, 10.3, 7.872], [3.716, 9.943, 12.084], [4.066, 5.213, 5.456], [0.565, 1.804, 10.839], [5.896, 3.523, 7.488], [5.955, 1.586, 5.563], [10.474, 4.151, 5.345], [6.244, 3.152, 5.942], [1.408, 8.662, 7.695], [2.59, 8.597, 5.455], [10.284, 9.016, 5.733], [8.441, 7.936, 7.232], [6.939, 4.464, 11.345], [0.188, 3.045, 11.801], [6.064, 0.06, 6.176], [7.864, 3.404, 5.756], [1.165, 8.214, 6.162], [2.559, 4.74, 5.008], [1.379, 4.453, 7.511], [7.38, 0.638, 9.3], [9.808, 0.993, 10.254], [1.242, 4.994, 5.96], [0.971, 6.608, 5.991], [2.525, 6.609, 9.027], [9.574, 3.464, 12.911], [8.86, 10.461, 9.431], [5.36, 9.401, 10.033], [7.077, 4.163, 9.726], [9.262, 3.897, 6.42], [3.867, 6.323, 8.249], [2.716, 9.136, 9.83], [5.434, 0.229, 7.676], [4.122, 8.143, 5.861], [0.541, 7.568, 9.99], [6.134, 4.733, 8.549], [9.126, 5.378, 7.062], [7.634, 10.082, 6.019], [3.843, 5.244, 7.055], [0.461, 1.541, 19.816], [5.83, 6.865, 23.226], [5.829, 9.588, 23.033], [8.459, 1.937, 15.687], [9.33, 6.864, 23.225], [7.582, 4.379, 24.988], [10.395, 4.36, 17.686], [7.216, 0.149, 21.128], [9.332, 9.588, 23.034], [0.579, 1.938, 25.038], [9.33, 3.086, 24.615], [7.296, 1.341, 19.395], [3.621, 9.852, 15.478], [4.079, 4.379, 24.988], [9.328, 1.614, 23.225], [7.666, 6.134, 19.318], [4.079, 7.187, 25.04], [7.579, 1.937, 25.043], [5.722, 9.318, 21.026], [5.43, 8.904, 16.442], [8.403, 5.194, 17.2], [9.331, 8.335, 24.616], [0.58, 7.187, 25.039], [0.58, 9.63, 24.99], [3.905, 8.352, 21.411], [1.981, 4.15, 20.709], [5.455, 2.045, 18.87], [0.914, 5.802, 21.445], [7.643, 5.44, 21.333], [8.963, 7.77, 19.582], [9.094, 2.133, 19.739], [0.579, 4.38, 24.988], [2.33, 3.085, 24.614], [2.538, 6.975, 20.945], [3.925, 5.538, 21.383], [6.885, 6.298, 14.827], [7.58, 9.628, 24.99], [2.06, 8.419, 19.616], [7.044, 7.293, 17.549], [9.331, 4.339, 23.03], [3.69, 3.147, 20.339], [2.33, 9.588, 23.033], [5.83, 4.339, 23.032], [5.83, 1.614, 23.227], [2.398, 0.24, 14.165], [5.83, 3.086, 24.615], [7.579, 5.75, 23.514], [10.087, 4.825, 13.748], [6.05, 4.99, 19.248], [10.278, -0.156, 18.792], [2.33, 1.613, 23.225], [4.114, 7.131, 18.14], [4.08, 1.938, 25.041], [4.079, 0.499, 23.516], [5.447, 4.101, 20.819], [7.58, 7.187, 25.042], [2.329, 4.339, 23.032], [2.33, 8.335, 24.616], [7.073, 2.879, 20.888], [9.349, 4.84, 19.45], [0.579, 5.749, 23.514], [5.831, 8.335, 24.616], [0.578, 0.499, 23.515], [2.329, 6.865, 23.223], [4.08, 9.629, 24.991], [4.273, 0.386, 21.399], [2.229, 5.819, 19.291], [2.627, -0.52, 20.819], [7.229, 3.43, 15.201], [7.579, 0.499, 23.516], [4.079, 5.75, 23.514], [8.927, 3.756, 21.076], [0.443, 2.994, 21.32], [9.405, 2.267, 13.928], [7.683, 1.643, 17.475], [2.483, 8.371, 16.64], [10.028, 2.844, 16.631], [9.158, 8.976, 16.58], [1.349, 5.652, 16.864], [3.352, 3.304, 17.518], [2.415, 0.938, 19.304], [7.877, 7.804, 11.748], [1.884, 7.121, 17.795], [9.136, 9.066, 18.36], [3.787, 1.952, 12.481], [1.1, 3.347, 18.948], [5.423, 4.923, 16.687], [6.364, 1.101, 12.426], [0.277, 7.677, 17.968], [6.948, 5.012, 16.021], [6.302, 7.708, 19.914], [7.551, -0.657, 18.628], [7.571, 8.348, 15.26], [3.733, 0.708, 16.981], [5.463, 8.209, 18.127], [3.784, 5.408, 13.409], [3.168, 6.916, 13.073], [0.856, 0.315, 21.34], [5.071, 0.115, 14.461], [3.719, 7.995, 14.316], [3.762, 1.908, 18.328]]}, "notes_on_the_results": {"known_limit": "Where our DFT code holds a lanthanide's 4f shell in the core, it uses pslibrary's PAW files with an added f projector. That projector was set by agreement with VASP, so a repeat in VASP isn't wholly independent. "}, "run_times": ["melt and quench of 2 cells with the learned potential PET-MAD, 64 runs (173 atoms): 3,286 to 8,444 s each on 4 vCPUs (AMD EPYC, Intel Xeon).", "r²SCAN relaxation in our DFT code, 126 runs (173 atoms): 131 to 970 s each on 16 vCPUs (AMD EPYC, Intel Xeon).", "HSE06 single point in our DFT code, 4 runs (173 atoms): 811 to 1,374 s each on 16 vCPUs (AMD EPYC, Intel Xeon)."]}